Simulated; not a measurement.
{"series": "O in place of Si at the dislocations of Si", "what_changes": "the dislocation", "about": "These values are gathered from the members' own records, and the series may have further members that aren't given here. A pair of members is compared in the methods that have both. The methods disagree on it if two put it in opposite orders, each by more than any stated margin, and it's otherwise too close to tell if one is within that margin. Signs are counted likewise. A percentage is null where the mean size is within the margin. Agreement between methods doesn't show that they're right.", "quantities": [{"quantity": "the binding energy at the best place found, with the Fermi level at mid-gap unless a note says otherwise, in eV (positive for attraction)", "methods_and_checks": ["Plane-wave PAW DFT, on periodic arrays of dislocations 1 to 4 nm apart. r²SCAN relaxed the structures, and the other methods are single points. This kind of calculation missed its small check against measurements. In Si, r²SCAN binds neutral O 44% and neutral B 90% more strongly than measured, and neutral Au 53% more weakly, though measurements average over sites. A weaker check of sites, mostly against images of nitride alloys, passed with 9 of 10: in eight cases in GaN, AlN and diamond (four from one experiment) r²SCAN puts the solute on the observed side of the core, as its size alone would, and in GaN it picks the dislocation that gathers more Al, but not the one that gathers more Mg. Binding energies in other hosts, and the charge levels, are unchecked."], "members": [{"member": "30° Shockley partial", "r²SCAN": 1.65, "HSE06": 1.78, "dielectric-dependent r²SCAN hybrid": 1.73}, {"member": "90° Shockley partial (double period)", "r²SCAN": 1.98, "HSE06": 2.06, "dielectric-dependent r²SCAN hybrid": 2.05}, {"member": "90° Shockley partial (single period)", "note": "Its record lists doubts.", "r²SCAN": 2.05, "HSE06": 2.14, "dielectric-dependent r²SCAN hybrid": 2.12}, {"member": "Frank partial of interstitial type", "r²SCAN": 2.05, "HSE06": 2.17, "dielectric-dependent r²SCAN hybrid": 2.14}, {"member": "Frank partial of vacancy type", "note": "Its record lists doubts.", "r²SCAN": 2.26, "HSE06": 2.18, "dielectric-dependent r²SCAN hybrid": 2.24}, {"member": "perfect 60° dislocation (glide set)", "note": "In r²SCAN the clean cell would itself take up charge at that Fermi level, so the neutral line isn't the true reference there.", "r²SCAN": 2.88, "HSE06": 3.02, "dielectric-dependent r²SCAN hybrid": 2.99}, {"member": "Lomer edge dislocation", "note": "Its record lists doubts.", "r²SCAN": 1.52, "HSE06": 1.61, "dielectric-dependent r²SCAN hybrid": 1.57}, {"member": "perfect screw dislocation (glide set)", "r²SCAN": 2.29, "HSE06": 2.42, "dielectric-dependent r²SCAN hybrid": 2.39}], "agreement": {"margin": 0.03, "all methods": {"on_each_member's_sign": {"agree": 8, "disagree": 0}, "on_each_pair's_order": {"agree": 25, "disagree": 0, "too_close_to_tell": 3}}, "HSE06 against r²SCAN": {"on_each_member's_sign": {"agree": 8, "disagree": 0}, "on_each_pair's_order": {"agree": 25, "disagree": 0, "too_close_to_tell": 3}, "mean_difference": 0.0875, "mean_absolute_difference_as_percent_of_the_mean_size": 5.2, "mean_absolute_difference_in_changes_between_members_as_percent_of_their_mean_size": 14.3}, "dielectric-dependent r²SCAN hybrid against r²SCAN": {"on_each_member's_sign": {"agree": 8, "disagree": 0}, "on_each_pair's_order": {"agree": 26, "disagree": 0, "too_close_to_tell": 2}, "mean_difference": 0.0688, "mean_absolute_difference_as_percent_of_the_mean_size": 3.5, "mean_absolute_difference_in_changes_between_members_as_percent_of_their_mean_size": 9.1}}}]}